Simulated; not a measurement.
{"formula": "SrMgZn10", "space_group": "Pmmm", "property": "optical response and colour of a metal", "method": {"name": "r²SCAN", "program": "dft", "known_error": "In our tests on 21 metals, its reflectance near 633 nm missed the measured one by 4 percentage points in the median, but by 19 to 28 in copper, TiN and AuAl₂, and in an earlier test by 38 in VN."}, "notes": ["The spectrum is that of independent particles, without local fields or spin–orbit coupling. The free electrons' damping isn't calculated, but taken as 0.1 eV. The transitions between bands are smeared by 0.1 eV, and their lifetimes, which would smooth peaks and dips, are left out.", "A reflectance is a flat surface's at normal incidence, and the colour is that of its mirror reflection in daylight. They and ε are means over polarisations. The film is free-standing and has that mean ε, and the sunlight is AM1.5G. The sphere is far smaller than the wavelength, and a value for a range is a mean over photon energy. The dip is the lowest clear local minimum from 390 to 750 nm, and its place is only rough.", "The lowest plasmon is taken as the first energy at which ε₁ rises through zero with an ε₂ under 2, or under 5 if that zero is sharp. The strongest peak of energy loss can lie far higher. Over 8 eV ε₁ often grazes zero, so the plasmon can be many eV wide, and another zero could have counted. Its energy hasn't been tested against measurement."], "values": {"unscreened_plasma_energy_of_free_electrons_eV": 5.73, "least_unscreened_plasma_energy_over_polarisations_eV": 5.18, "polarisation_of_plasmon_and_onset": "along a", "lowest_plasmon_eV": 11.47, "interband_onset_eV": null, "reflectance_percent": {"450 nm": 72, "550 nm": 69, "633 nm": 66, "650 nm": 66}, "permittivity_at_633_nm": {"ε1": -11, "ε2": 25}, "dip_in_reflectance": {"wavelength_nm": 610, "reflectance_percent": 66}, "interband_ε2": {"0.5 eV": 135, "0.75 eV": 60, "1 eV": 36, "1.25 eV": 31, "1.5 eV": 31, "2 eV": 25, "3 eV": 13, "5 eV": 3.3}, "plasmonic_quality_−ε1/ε2_at_633_nm": 0.42, "colour_CIELAB": {"L*": 86, "a*": -1, "b*": -3, "C*": 3}, "sunlight_absorbed_by_an_opaque_piece_percent": 27, "daylight_through_a_10_nm_film_percent": 15, "width_of_hyperbolic_range_eV": 0.0, "absorption_of_a_small_sphere_in_water_um2_per_um3": {"400 to 700 nm": 10, "700 to 1350 nm": 3.6}, "mean_interband_ε2_from_800_to_2500_nm": 49}, "structure": {"cell": {"a": 4.236, "b": 5.217, "c": 9.279}, "sites": [["Sr", "1a", 0, 0, 0], ["Mg", "1g", 0, 0.5, 0.5], ["Zn", "1d", 0.5, 0, 0.5], ["Zn", "1f", 0.5, 0.5, 0], ["Zn", "2q", 0, 0, 0.3485], ["Zn", "2r", 0, 0.5, 0.1932], ["Zn", "4v", 0.5, 0.2479, 0.25]], "relaxed_in": "r²SCAN", "starting_structure": "a calculated one from the Alexandria database"}, "ground_state": {"method": "r²SCAN", "program": "dft", "energy_above_hull_meV_per_atom": 87, "magnetic_order": "none"}, "notes_on_the_results": {"notes": ["The free electrons' plasma energy is 5.73 eV (6.7 along a, 5.2 along b and 5.2 along c). The plasmon is given for light polarised along a, where the crystal conducts best. With the transitions between bands, the lowest plasmon lies at 11.47 eV, where that polarisation's ε₁ rises through zero and ε₂, with the free electrons' part, is 0.65.", "For light polarised along a, the ε₂ of the transitions between bands is already over 1 at 0.3 eV, the lowest energy that is looked at, so no onset is given. A clear window, in which it stays under 1 just above the plasmon, is looked for only where the plasmon lies under 5 eV.", "At 633 nm, depending on the polarisation, it reflects 62% along a, 67% along b and 70% along c, a contrast of 8 points.", "The absorption of a small sphere of it in water has no strong, clear peak between 0.5 and 5 eV, but rises to 120 μm² per μm³ by 5 eV. The sphere's plasmon needs ε₁ near −3.5 and a small ε₂."]}, "run_times": {"this_property": ["r²SCAN single point with independent-particle optics (12 atoms, 280 k-points, 140-point k-mesh for the optics, 139 bands, k·p interpolation between the k-points): 69 s on 4 vCPUs (AMD EPYC)."]}}